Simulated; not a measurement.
{"material": "amorphous SiO₂/largely crystalline HfO₂ with an oxide layer of 75% Pb and 25% Sr", "family": "dipole layers between amorphous silica and largely crystalline hafnia", "design": {"dopant": "Pb", "codopant": "Sr", "share": 25}, "added_cations_1e14_per_cm2": {"Pb": 5.44, "Sr": 1.81}, "method": "Learned potentials made this structure. NEP89 quenched the two films, and PET-MAD relaxed them, and then, with every mass set to 25 u, melted the middle of the stack at 5000 K, held it at 3200 K for 4.5 ps, cooled it to 1400 K in 9 ps and then to 100 K, and relaxed it. r²SCAN at 500 eV (PAW, Γ point, dipole correction) then relaxed it for up to 12 steps, towards 0.12 eV/Å. Atoms tagged 0 stayed where the potentials put them, and those tagged 2 moved as one body. The undoped stacks' and crystalline oxides' values were calculated beforehand in the DFT code, with the same PAW files. A threshold shift is the vacuum step of a blank, which is the same stack with a layer of HfO₂, less this stack's.", "check_against_measurements": "This method missed its check: for six elements, differences between mean shifts were 0.32 V off, where 0.25 was allowed and predicting no change gives 0.44. That supports a large change's direction, and not its size. The other quantities are unchecked. No measured shift was compared for Pb. Measured with Sr alone, in other stacks: the most negative of five caps of unknown dose (Kirsch et al., Applied Physics Letters, 2008), whose shifts were 0.25 to 0.6 V in size (Sivasubramani et al., VLSI Symposium 2007).", "limits": "There is no silicon channel, gate metal or fixed charge, and the layer was put at the interface by hand. The potentials have no explicit long-range electrostatics. PET-MAD's energies favour large dipoles more than r²SCAN's do, so it probably exaggerates differences between layers. The slab's free faces can set its gap. The melt's height is fixed by an assumed volume for each oxide, which the added thickness mostly repeats.", "note": "This is one small glass. Its step scatters from glass to glass by 0.6 to 1.2 V, depending on the layer, so only the mean of many is a prediction. A state's shares are as the DFT code divides it among the atoms, and another division would give other shares.", "zero_of_the_shifts": "The blank only adds HfO₂ to HfO₂, which should shift nothing, yet its vacuum step lies 0.26 ± 0.05 V from that of the stack with no layer, for an unknown cause. So the zero of these shifts is unsure by about that much, and those from the blank were mostly more negative than the measured ones.", "threshold_shift_of_all_cells_V": {"mean": -1.01, "standard_error": 0.082, "cells": 128, "mean_from_the_stack_with_no_layer": -0.745}, "r2SCAN": {"vacuum_step_hafnia_less_silica_eV": -1.155, "slab_gap_eV": 3.27, "highest_filled_state_shares": {"O": 0.74, "Si": 0.01, "Hf": 0.02, "Pb": 0.22, "Sr": 0.01}, "lowest_empty_state_shares": {"O": 0.39, "Si": 0.01, "Hf": 0.06, "Pb": 0.53, "Sr": 0.02}, "threshold_shift_V": -0.429, "largest_force_left_eV_per_angstrom": 0.118, "dopants": {"Pb": {"effective_coordination_number": 3.25, "oxygen_bond_angstrom": 2.338, "share_of_its_oxygens_on_Si": 0.36, "share_of_its_oxygens_on_Hf": 0.57}, "Sr": {"effective_coordination_number": 4.83, "oxygen_bond_angstrom": 2.503, "share_of_its_oxygens_on_Si": 0.3, "share_of_its_oxygens_on_Hf": 0.7}}, "Si_O_Si_bridges": 46, "oxygens_on_one_Si": 5, "O_O_bonds": 0}, "structure_from_the_learned_potentials": {"cell_angstrom": [10.5, 10.5, 30.0], "elements": "O O Si O O O O Si O O O Si O O O Si O Si Si O O O O O O O Si O Si Si O O O Si O O Si O Si O Si O O O O Si O O Si O Si O O O O Si O O Si O O Si Si O O Si Si O Si Si O O O Hf O Hf O Hf Hf Hf Hf Hf O O O O O Hf O O O O O O O Hf O Hf O Hf O Hf O O Hf O Hf O Hf O O O Hf O O O O Hf O O O O O Hf O Hf Hf O O O Hf O Hf O O O O Hf O Hf O O O O O O Pb O O O Pb Sr Pb Sr O Pb O Pb O Pb", "tags": "0111011001111001111101001101100101010000011001100000110001111011000011011112221212222212111212112221222111221211112221221212112112111111222221211111111111111111", "positions_angstrom": [[8.967, 6.445, 8.511], [6.014, 8.402, 12.024], [2.371, 3.0, 11.833], [5.037, 6.794, 10.065], [9.405, 0.626, 8.397], [9.779, 4.636, 13.115], [9.175, 4.787, 10.622], [9.169, 3.607, 6.642], [5.308, 5.463, 5.683], [7.222, 4.679, 15.221], [8.767, 8.381, 12.644], [7.549, 8.956, 11.659], [3.457, 7.978, 11.865], [7.286, 8.563, 8.275], [1.901, 3.538, 7.924], [0.596, 0.481, 12.474], [7.43, 10.408, 12.817], [2.035, 4.363, 9.283], [9.43, 10.284, 9.801], [2.654, 9.599, 9.988], [4.008, 9.13, 7.764], [3.607, 4.74, 9.496], [6.119, 5.39, 8.116], [0.86, 5.498, 9.184], [4.205, 0.031, 11.829], [6.971, 2.257, 13.882], [3.455, 10.267, 8.759], [7.241, 4.474, 12.536], [3.003, 9.482, 11.558], [6.698, 5.622, 6.564], [3.082, 10.198, 5.602], [7.954, 10.104, 10.482], [2.336, 0.606, 7.935], [7.351, 1.487, 12.46], [7.866, 4.524, 6.217], [1.476, 1.874, 12.572], [9.377, 0.523, 6.77], [7.292, 7.122, 6.208], [1.704, 3.716, 6.321], [3.676, 7.601, 5.468], [1.979, 0.696, 6.34], [10.411, 0.359, 10.98], [3.824, 8.711, 17.043], [3.804, 6.419, 7.648], [4.608, 0.813, 9.282], [3.91, 5.072, 13.582], [6.21, 1.701, 11.311], [8.884, 2.026, 6.318], [8.414, 7.812, 9.185], [9.402, 3.874, 8.227], [4.685, 5.792, 8.839], [0.396, 0.261, 6.193], [1.53, 3.523, 10.566], [2.708, 4.255, 12.818], [2.661, 4.949, 5.758], [9.754, 5.168, 9.132], [0.123, 4.007, 5.96], [8.646, 2.393, 11.924], [6.639, 3.868, 13.94], [4.793, 6.032, 12.62], [7.808, 7.571, 10.631], [7.172, 8.71, 6.641], [8.738, 4.039, 12.007], [3.762, 2.469, 11.237], [8.358, 9.813, 6.272], [4.127, 9.036, 6.147], [3.829, 6.07, 6.065], [2.122, 2.226, 5.765], [4.918, 7.289, 11.607], [4.742, 1.244, 10.88], [5.762, 9.239, 5.975], [9.775, 8.748, 9.34], [5.768, 4.476, 18.867], [7.385, 3.141, 19.335], [8.977, 1.948, 18.737], [3.89, 9.391, 22.997], [0.389, 5.51, 24.477], [2.138, 1.555, 24.1], [3.818, 8.338, 19.069], [7.386, 4.147, 23.007], [5.62, 5.821, 20.41], [2.139, 6.807, 24.105], [9.129, 5.558, 22.525], [7.391, 7.955, 24.532], [9.126, 0.307, 22.514], [0.388, 7.953, 24.528], [7.355, 6.964, 20.721], [0.388, 4.144, 23.002], [7.382, 9.664, 20.849], [1.708, 9.752, 12.483], [7.417, 1.697, 20.745], [5.641, 8.277, 22.716], [3.323, 5.725, 14.927], [2.137, 5.556, 22.522], [0.281, 4.411, 20.841], [0.378, 8.382, 19.058], [7.386, 2.702, 24.53], [7.388, 9.393, 22.997], [9.135, 3.031, 22.713], [9.138, 5.85, 20.411], [9.138, 8.277, 22.713], [0.387, 9.392, 22.998], [7.383, 0.26, 24.471], [2.094, 4.155, 19.042], [7.374, 8.378, 19.279], [0.235, 9.643, 20.818], [9.134, 1.556, 24.099], [5.637, 3.03, 22.716], [2.309, 0.55, 20.347], [5.64, 5.559, 22.523], [3.96, 4.422, 20.808], [5.681, 9.761, 18.816], [0.208, 3.276, 19.01], [3.992, 9.654, 20.808], [3.89, 0.257, 24.47], [2.14, 3.028, 22.71], [0.389, 2.7, 24.523], [9.17, 0.535, 20.369], [5.636, 0.308, 22.512], [3.889, 7.952, 24.527], [7.385, 4.426, 20.895], [2.139, 8.278, 22.713], [9.034, 7.251, 18.835], [5.64, 6.806, 24.11], [3.959, 1.741, 20.723], [3.976, 3.142, 19.081], [5.636, 1.553, 24.1], [0.542, 1.625, 20.157], [9.023, 4.482, 18.866], [0.38, 0.26, 24.47], [5.645, 0.577, 20.432], [10.138, 7.187, 14.585], [2.126, 5.734, 20.351], [5.716, 7.18, 18.733], [3.969, 3.596, 17.092], [2.998, 1.372, 18.46], [7.385, 5.51, 24.487], [9.137, 6.808, 24.109], [3.885, 2.7, 24.529], [3.888, 4.144, 23.004], [2.135, 0.305, 22.517], [5.763, 1.945, 18.807], [3.888, 5.51, 24.479], [9.011, 9.773, 18.799], [0.466, 8.9, 17.066], [0.403, 6.897, 20.548], [8.812, 9.217, 14.585], [2.135, 7.037, 18.698], [5.016, 3.955, 14.056], [3.874, 6.902, 20.555], [2.011, 8.132, 15.704], [5.235, 5.559, 16.638], [10.477, 6.89, 12.397], [10.055, 0.629, 16.884], [0.577, 2.83, 17.095], [4.596, 0.409, 17.068], [10.272, 0.303, 13.848], [9.524, 5.154, 15.346], [2.12, 9.522, 19.114], [2.337, 3.252, 15.767]]}, "structure_after_r2SCAN": {"cell_angstrom": [10.5, 10.5, 30.0], "elements": "O O Si O O O O Si O O O Si O O O Si O Si Si O O O O O O O Si O Si Si O O O Si O O Si O Si O Si O O O O Si O O Si O Si O O O O Si O O Si O O Si Si O O Si Si O Si Si O O O Hf O Hf O Hf Hf Hf Hf Hf O O O O O Hf O O O O O O O Hf O Hf O Hf O Hf O O Hf O Hf O Hf O O O Hf O O O O Hf O O O O O Hf O Hf Hf O O O Hf O Hf O O O O Hf O Hf O O O O O O Pb O O O Pb Sr Pb Sr O Pb O Pb O Pb", "tags": "0111011001111001111101001101100101010000011001100000110001111011000011011112221212222212111212112221222111221211112221221212112112111111222221211111111111111111", "positions_angstrom": [[8.967, 6.445, 8.511], [6.099, 8.375, 12.039], [2.394, 2.952, 11.748], [5.06, 6.878, 9.982], [9.405, 0.626, 8.397], [9.887, 4.546, 13.056], [9.217, 4.758, 10.61], [9.169, 3.607, 6.642], [5.308, 5.463, 5.683], [7.206, 4.647, 15.084], [8.877, 8.31, 12.694], [7.654, 8.938, 11.738], [3.542, 7.957, 11.887], [7.286, 8.563, 8.275], [1.901, 3.538, 7.924], [0.647, 0.441, 12.44], [7.498, 10.345, 12.836], [2.03, 4.364, 9.275], [9.475, 10.262, 9.784], [2.694, 9.572, 9.998], [4.008, 9.13, 7.764], [3.595, 4.771, 9.52], [6.119, 5.39, 8.116], [0.86, 5.498, 9.184], [4.248, 0.011, 11.834], [7.066, 2.197, 13.845], [3.455, 10.267, 8.759], [7.327, 4.393, 12.445], [3.058, 9.449, 11.565], [6.698, 5.622, 6.564], [3.082, 10.198, 5.602], [8.034, 10.079, 10.521], [2.336, 0.606, 7.935], [7.436, 1.403, 12.427], [7.866, 4.524, 6.217], [1.533, 1.828, 12.527], [9.377, 0.523, 6.77], [7.292, 7.122, 6.208], [1.704, 3.716, 6.321], [3.676, 7.601, 5.468], [1.979, 0.696, 6.34], [10.498, 0.304, 10.94], [4.237, 9.145, 16.472], [3.804, 6.419, 7.648], [4.608, 0.813, 9.282], [4.003, 5.01, 13.341], [6.269, 1.644, 11.304], [8.884, 2.026, 6.318], [8.414, 7.812, 9.185], [9.402, 3.874, 8.227], [4.685, 5.792, 8.839], [0.396, 0.261, 6.193], [1.527, 3.433, 10.489], [2.716, 4.266, 12.651], [2.661, 4.949, 5.758], [9.754, 5.168, 9.132], [0.123, 4.007, 5.96], [8.733, 2.307, 11.882], [6.676, 3.796, 13.822], [4.939, 5.95, 12.426], [7.888, 7.564, 10.658], [7.172, 8.71, 6.641], [8.828, 3.954, 11.972], [3.809, 2.446, 11.2], [8.358, 9.813, 6.272], [4.127, 9.036, 6.147], [3.829, 6.07, 6.065], [2.122, 2.226, 5.765], [5.007, 7.298, 11.545], [4.791, 1.218, 10.875], [5.762, 9.239, 5.975], [9.792, 8.736, 9.286], [6.111, 4.947, 18.349], [7.718, 3.609, 18.768], [9.316, 2.415, 18.174], [4.238, 9.886, 22.416], [0.737, 6.005, 23.895], [2.486, 2.049, 23.519], [4.17, 8.817, 18.49], [7.734, 4.642, 22.426], [5.962, 6.303, 19.85], [2.487, 7.302, 23.524], [9.477, 6.052, 21.944], [7.739, 8.45, 23.95], [9.474, 0.801, 21.932], [0.736, 8.448, 23.946], [7.704, 7.455, 20.156], [0.736, 4.639, 22.421], [7.73, 10.151, 20.268], [1.758, 9.708, 12.489], [7.764, 2.189, 20.192], [5.989, 8.772, 22.135], [3.462, 5.701, 14.67], [2.485, 6.051, 21.94], [0.624, 4.908, 20.263], [0.655, 8.9, 18.477], [7.734, 3.197, 23.948], [7.736, 9.888, 22.416], [9.483, 3.526, 22.132], [9.478, 6.329, 19.831], [9.485, 8.772, 22.132], [0.735, 9.887, 22.417], [7.731, 0.755, 23.89], [2.432, 4.605, 18.487], [7.709, 8.846, 18.708], [0.582, 10.136, 20.237], [9.482, 2.051, 23.518], [5.984, 3.525, 22.134], [2.64, 1.001, 19.748], [5.988, 6.054, 21.942], [4.295, 4.911, 20.252], [6.044, 10.225, 18.238], [0.551, 3.737, 18.469], [4.336, 10.122, 20.209], [4.238, 0.752, 23.889], [2.488, 3.522, 22.129], [0.736, 3.195, 23.941], [9.506, 1.024, 19.799], [5.983, 0.802, 21.93], [4.237, 8.446, 23.946], [7.75, 4.917, 20.318], [2.486, 8.772, 22.132], [9.351, 7.709, 18.239], [5.988, 7.301, 23.528], [4.288, 2.182, 20.154], [4.334, 3.593, 18.559], [5.984, 2.048, 23.519], [0.881, 2.101, 19.612], [9.379, 4.952, 18.297], [0.728, 0.754, 23.888], [5.998, 1.048, 19.857], [10.461, 7.116, 14.504], [2.465, 6.202, 19.752], [6.056, 7.651, 18.186], [4.375, 4.013, 16.634], [3.28, 1.86, 17.866], [7.733, 6.005, 23.906], [9.485, 7.302, 23.528], [4.233, 3.194, 23.948], [4.236, 4.638, 22.422], [2.483, 0.799, 21.936], [6.112, 2.398, 18.268], [4.236, 6.004, 23.898], [9.363, 10.241, 18.236], [0.699, 9.344, 16.47], [0.762, 7.387, 19.909], [9.159, 8.94, 14.761], [2.496, 7.473, 17.991], [5.052, 3.812, 13.734], [4.183, 7.374, 19.947], [2.318, 8.084, 15.52], [5.48, 6.023, 16.168], [10.556, 6.829, 12.271], [10.298, 1.117, 16.187], [0.797, 3.397, 16.502], [5.031, 0.768, 16.416], [10.309, 0.303, 13.807], [9.633, 5.106, 15.275], [2.444, 9.964, 18.511], [2.803, 3.177, 15.488]]}, "run_times": ["melt and quench of 2 cells with the learned potential PET-MAD, 64 runs (160 atoms): 2,044 to 4,398 s each on 4 vCPUs (AMD EPYC, Intel Xeon).", "r²SCAN relaxation, 128 runs (160 atoms): 132 to 1,260 s each on 16 vCPUs (AMD EPYC, Intel Xeon).", "HSE06 single point, 4 runs (160 atoms): 402 to 963 s each on 16 vCPUs (AMD EPYC, Intel Xeon)."]}